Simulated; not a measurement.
{"formula": "CaYPd4Al2", "space_group": "P-6m2", "property": "vacancy", "of": {"defect": "Pd vacancy", "site": ["Pd", "2h", "1/3", "2/3", 0.1854], "charge": 0}, "method": {"name": "r²SCAN supercell, relaxed in a fixed cell", "program": "dft", "known_error": "In 25 pure metals the vacancy's energy was 0.3 eV from the measured one on average and up to 1.1 eV off; no alloy or metallic compound was checked, and of magnetic compounds only two oxides, whose O vacancies were 0.3 and 0.9 eV too high."}, "notes": ["It is in a supercell of 56 atoms that repeats every 10.3 Å.", "In the compound the chemical potential of Pd is at most its element's, and wherever it is lower, the vacancy costs less by as much.", "An element's sites are numbered in the order in which the structure lists them."], "structure": {"cell": {"a": 4.332, "c": 9.39}, "sites": [["Ca", "1a", 0, 0, 0], ["Y", "1d", "1/3", "2/3", 0.5], ["Pd", "2g", 0, 0, 0.3296], ["Pd", "2h", "1/3", "2/3", 0.1854], ["Al", "2i", "2/3", "1/3", 0.254]], "relaxed_in": "r²SCAN", "starting_structure": "a calculated one from the Open Quantum Materials Database"}, "values": {"formation_energy_with_its_atom_put_in_its_element_eV": 1.67, "the_same_with_no_atom_moved_eV": 1.84, "element_as": "fcc Pd (space group Fm-3m, ferromagnetic in r²SCAN, unlike the real metal; the moments lower that metal by about 10 meV per Pd atom)", "change_of_net_moment_muB": 0.0}, "ground_state": {"method": "r²SCAN", "program": "dft", "energy_above_hull_meV_per_atom": 31, "magnetic_order": "none"}, "notes_on_the_results": {"notes": ["Of the sites that DFT relaxed, the cheapest is Pd2.", "Relaxing moves the nearest atoms: 3 Al by 0.09 Å outwards; 3 Pd by 0.06 Å inwards; 1 Y by 0.05 Å inwards; 3 Ca by 0.03 Å inwards.", "A learned potential (PET-OMat) gave DFT its first guesses, and found no other low minimum by pushing the atoms around this vacancy. Also relaxed: Pd1, 0.29 eV higher (its largest move is Al's 0.13 Å). That comparison is only on the relaxation's coarser k-points."]}, "run_times": {"this_property": ["The learned potential PET-OMat, relaxations of a supercell with a vacancy (55 atoms, 2 defect positions): 49 s on 16 vCPUs (AMD EPYC).", "r²SCAN relaxation in a fixed cell, 3 runs (3×3×3 k-mesh, 4 steps): from 63 s (56 atoms) to 79 s (55 atoms) on 16 vCPUs (AMD EPYC), summing to 3.6 min.", "r²SCAN single point, 8 runs: from 35 s (8 atoms, 1,050 k-points) to 4.9 min (55 atoms, 150 k-points) on 16 vCPUs, summing to 18 min.", "r²SCAN single point (8 atoms, 189 k-points): 41 s on 4 vCPUs (Intel Xeon).", "Together these used 5.9 vCPU-hours.", "Its runs, timed or not, include those on the perfect crystal, but not any shared ones behind its element's energy."]}}